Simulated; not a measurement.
{"formula": "Ca2Au4Al3", "space_group": "Cmce", "property": "Mössbauer parameters", "of": {"nucleus": "197Au"}, "method": {"name": "r²SCAN", "program": "dft", "known_error": "Those of linear gold(I) were 11 to 38% too small, and those of square-planar gold(III) up to 1.9 mm/s off, most of all where the measured one is near zero."}, "notes": ["Spin–orbit coupling is left out, which can move the gradients at and beside Au. In our tests it moved some heavy elements' by next to nothing, and Bi's in Bi₂Se₃ by over half.", "The line was fitted to shifts from −1.47 to +2.45 mm/s, so one outside that range may be further off."], "caution": "Some of these results are doubtful; see the notes after them.", "values": {"sites": {"Au1": {"isomer_shift_mm_per_s": null, "quadrupole_splitting_mm_per_s": 0.6, "Vzz_1e21_V_per_m2": 5.44, "asymmetry": 0.51, "Vzz_axis": "at 76° to its shortest bond (to Al)"}, "Au2": {"isomer_shift_mm_per_s": null, "quadrupole_splitting_mm_per_s": -1.38, "Vzz_1e21_V_per_m2": -12.5, "asymmetry": 0.49, "Vzz_axis": "at 53° to its shortest bond (to Al)"}}}, "structure": {"cell": {"a": 5.814, "b": 15.727, "c": 7.678}, "sites": [["Ca", "8f", 0, 0.1044, 0.4049], ["Au", "8e", 0.25, 0.4387, 0.25], ["Au", "8f", 0, 0.1822, 0.0283], ["Al", "4a", 0, 0, 0], ["Al", "8e", 0.25, 0.2703, 0.25]], "relaxed_in": "r²SCAN", "starting_structure": "a calculated one from the Alexandria database"}, "ground_state": {"method": "r²SCAN", "program": "dft", "energy_above_hull_meV_per_atom": 25, "magnetic_order": "none"}, "notes_on_the_results": {"notes": ["The parameters are for atoms at rest. Velocities are for the γ ray of 77.3 keV. The splitting has the sign of eQVzz, for the ground level's tabulated quadrupole moment Q of +547 mb (Stone, IAEA, INDC(NDS)-0833, 2021). A site's number counts its element's sites in the structure's order.", "At Au1 the isomer shift comes out as +4.89 mm/s.", "At Au1, a coarser mesh of k-points changes the quadrupole splitting by 0.05 mm/s.", "At Au2 the isomer shift comes out as +4.82 mm/s.", "By Löwdin's projections in the DFT code, Au1's d orbitals hold 9.63 electrons, and dxy + dx²−y² − (dxz + dyz)/2 − dz² is −0.04, with z along the axis of Vzz; Au2's d orbitals hold 9.58 electrons, and dxy + dx²−y² − (dxz + dyz)/2 − dz² is +0.05, with z along the axis of Vzz. These counts move charge from anions to cations, so they compare only between sites with like neighbours, and to about 0.03 electron. A positive imbalance makes Vzz more positive, but uneven p orbitals, which aren't counted, often outweigh it.", "The isomer shift is against a source in Pt, from the density at the nucleus by a straight line that is fitted to the measured shifts of 12 sites. It misses those by nearly a fifth of their range, so the shift isn't given as a value."]}, "run_times": {"this_property": ["r²SCAN single point with electric field gradients (18 atoms, 560 k-points): 3.7 min on 4 vCPUs (Intel Xeon).", "r²SCAN single point with electric field gradients on a coarser k-mesh as a check (18 atoms, 300 k-points): 92 s on 4 vCPUs (Intel Xeon).", "r²SCAN single point (18 atoms, 300 k-points): 21 s on 16 vCPUs (AMD EPYC).", "Together these used 27 vCPU-minutes."]}}